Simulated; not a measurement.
{"material": "amorphous C₄₆Si₄₆H₈ at 2.660 g/cm³", "nominal_atomic_percent": {"C": 46.0, "H": 8.0, "Si": 46.0}, "how_its_cells_were_made": "Learned potentials (NEPs) cooled 6 melts of about 106 atoms (starting temperature 3600 to 4000 K) at 7.8 to 35 K/ps, at the stated density. Of several coolings of each, the amorphous one of lowest energy was annealed by the learned potential PET-MAD. The amorphous ones were 3 from the NEP fitted to PBEsol. VASP, in r²SCAN+rVV10 without spin, then relaxed each glass's atoms at 0 K. Springs hindered gas molecules from forming while it was hot. The density is an input. So fast a quench leaves far more dangling bonds than a real film has, and the composition may really crystallise or unmix.", "cell": "Number 3 of 3. One cell's values scatter about the glass's.", "atoms_in_the_cell": {"C": 49, "H": 8, "Si": 49}, "structure": {"method": "A learned potential's quench, last relaxed in r²SCAN+rVV10 by our DFT code.", "cubic_cell_side_angstrom": 10.719, "positions_angstrom": {"C": [[1.31, 8.5, 10.39], [4.2, 9.23, 9.52], [7.09, 9.23, 8.75], [2.28, 7.42, 7.74], [0.42, 5.7, 9.22], [2.95, 4.44, 8.22], [7.32, 4.91, 1.65], [1.77, 6.84, 4.27], [9.33, 3.42, 7.86], [5.01, 0.28, 6.71], [7.9, 6.1, 8.6], [7.71, 1.06, 6.47], [0.74, 2.33, 9.53], [3.62, 8.34, 1.82], [5.13, 2.7, 4.5], [0.73, 9.2, 2.56], [8.77, 10.48, 3.41], [4.46, 5.17, 2.32], [6.24, 10.15, 1.01], [10.41, 10.26, 5.67], [2.6, 3.49, 0.62], [3.05, 0.23, 1.24], [6.03, 3.6, 7.37], [2.05, 3.71, 3.71], [7.1, 1.77, 9.54], [9.99, 8.48, 8.31], [7.94, 1.91, 1.81], [9.99, 2.49, 4.91], [9.68, 10.42, 0.12], [3.91, 1.74, 9.2], [1.98, 10.33, 7.8], [0.4, 1.67, 2.15], [10.07, 4.02, 0.55], [3.42, 6.42, 10.33], [9.42, 7.17, 0.63], [5.3, 6.62, 8.0], [2.56, 0.51, 4.5], [1.71, 2.23, 6.56], [5.46, 10.6, 3.53], [9.67, 7.65, 4.93], [0.74, 5.09, 6.11], [1.46, 6.1, 1.61], [6.13, 7.22, 0.23], [3.96, 5.08, 5.53], [7.5, 8.61, 6.2], [5.28, 2.27, 1.32], [7.23, 7.87, 2.95], [5.36, 4.35, 10.1], [10.09, 5.01, 3.32]], "H": [[2.61, 7.78, 6.76], [6.44, 5.16, 4.35], [7.3, 4.8, 2.75], [1.48, 0.39, 8.4], [2.0, 7.51, 5.1], [8.0, 5.04, 6.01], [4.04, 8.92, 5.16], [9.05, 4.82, 3.63]], "Si": [[3.5, 4.64, 9.98], [2.66, 4.59, 2.13], [3.64, 1.87, 0.44], [10.58, 8.85, 0.82], [5.65, 2.81, 9.05], [2.9, 2.41, 4.83], [1.62, 6.62, 10.56], [6.2, 5.96, 9.55], [1.96, 7.67, 2.64], [2.41, 2.63, 8.28], [7.83, 4.55, 7.42], [0.04, 6.19, 4.68], [6.74, 10.2, 6.99], [5.72, 1.7, 3.06], [5.96, 2.06, 6.19], [10.37, 3.95, 9.38], [0.03, 3.31, 6.35], [2.29, 5.15, 4.95], [9.51, 8.75, 6.47], [1.39, 0.37, 6.11], [4.27, 10.39, 5.01], [2.92, 9.29, 0.25], [9.55, 6.77, 9.35], [8.34, 1.77, 8.16], [9.14, 0.91, 5.11], [8.46, 3.54, 1.26], [1.72, 0.25, 2.65], [9.4, 0.8, 1.95], [0.85, 2.78, 0.64], [1.56, 5.68, 7.72], [7.58, 6.89, 1.41], [5.97, 9.03, 10.27], [5.05, 4.64, 4.17], [4.57, 10.0, 2.01], [3.86, 0.01, 8.31], [10.22, 0.96, 9.54], [4.49, 6.82, 1.17], [10.18, 9.32, 3.98], [0.21, 3.16, 3.53], [6.71, 1.26, 0.56], [8.84, 9.64, 9.25], [3.85, 7.47, 8.8], [7.04, 9.71, 2.77], [7.88, 7.78, 4.57], [1.19, 8.74, 8.5], [6.95, 7.56, 7.72], [10.37, 5.66, 1.57], [4.58, 4.93, 7.18], [5.61, 4.14, 1.2]]}}, "density": {"method": "It's an input.", "g_per_cm3": 2.66}, "pressure": {"method": "The static pressure at that density, in r²SCAN+rVV10 by our DFT code.", "known_error": "It was within 1.5 GPa of VASP's in 19 films. It depends on the quench, and isn't a prediction of a deposited film's stress.", "caution": "Some of these results are doubtful; see the notes after them.", "gpa": -10.7, "notes_on_the_results": {"caution": ["At this density the quenched network is strongly stretched, so the values below aren't those of a film that is free of stress."]}}, "thermal_conductivity": {"method": "Calculated by the harmonic theory of Allen and Feldman, in r²SCAN+rVV10 without spin, by our plane-wave PAW DFT code. That relaxed the cell's atoms again at its volume, to 0.003 eV/Å, and found its force constants by perturbation theory, at 500 eV and the k-point (¼, ¼, ¼). They were interpolated to 4×4×4 wavevectors. The long-ranged forces of the Born charges are left out in this cell, where the filled and empty levels at that k-point, which may be a defect's, lie within 0.5 eV, and the levels there are smeared by 0.05 eV. A mode's diffusivity sums its couplings to the others by the heat flux, and we gave that sum's delta function a Gaussian's standard deviation of 1.7 meV, which is four spacings of the lower half of the modes. The modes have Bose–Einstein statistics, and the structure is frozen at every temperature. Anharmonicity, the long free paths of sound waves, any electrons' heat and a film's interfaces are left out.", "known_error": "It failed its check, and can read far too low. For 17 films of silicon nitride, silicon and carbon at room temperature, it gave a median 0.7 of the measured value, and 0.4 to 1.0 for eight in ten. It told them apart no better than one constant does. Hydrogenated silicon came out at a third of the measured value, and a bulk diamond-like carbon at under a tenth. Three carbon films read 0.8 to 1.5 at room temperature, and 0.4 to 0.9 at 100 K.", "cautions": ["Some of these results are doubtful; see the notes after them."], "at_300_k_w_per_m_k": 1.35, "along_x_y_and_z_at_300_k_w_per_m_k": [1.33, 1.41, 1.32], "by_temperature_w_per_m_k": {"100 K": 0.516, "150 K": 0.844, "200 K": 1.08, "250 K": 1.24, "300 K": 1.35, "400 K": 1.49, "500 K": 1.57, "600 K": 1.61}, "notes_on_the_results": {"cautions": ["In this cell, halving or doubling the Gaussian changes the value at 300 K by 11%.", "In this cell, halving or doubling the Gaussian changes the value at 100 K by 22%."]}}, "notes_on_the_results": {"remarks": ["3 of the 6 melts ended with crystallites or stacked layers, and are left out."]}, "run_times": ["r²SCAN+rVV10 relaxation, perturbation theory and Allen–Feldman sums in our DFT code (106 atoms): 581 s on 16 vCPUs (AMD EPYC)."]}